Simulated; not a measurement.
{"formula": "Nb2SiTe4", "space_group": "P2/m", "property": "electric field gradients and quadrupole couplings", "method": {"name": "r²SCAN+rVV10", "program": "dft", "known_error": "In our tests on 74 crystals, 83 quadrupole couplings of various elements lay typically 10% from the measured ones, and within 25% four times in five, though small ones can be far off."}, "notes": ["The gradients are for atoms at rest. Vzz is the tensor's principal value of largest size. A coupling is the size of eQVzz/h, for the isotope's tabulated quadrupole moment Q (Stone, IAEA, INDC(NDS)-0833, 2021). A site's number counts its element's sites in the structure's order.", "Spin–orbit coupling is left out, which can move the gradients at and beside Te. In our tests it moved some heavy elements' by next to nothing, and Bi's in Bi₂Se₃ by over half."], "caution": "Some of these results are doubtful; see the notes after them.", "values": {"sites": {"Nb": {"Vzz_1e21_V_per_m2": -8.28, "asymmetry": 0.23, "Vzz_axis": "along a (towards a neighbouring Nb)", "isotope": "93Nb", "quadrupole_coupling_size_MHz": 64.1, "highest_NQR_line_MHz": 10.6}, "Si": {"Vzz_1e21_V_per_m2": -7.5, "asymmetry": 0.67}, "Te1": {"Vzz_1e21_V_per_m2": -11.4, "asymmetry": 0.93}, "Te2": {"Vzz_1e21_V_per_m2": 14.8, "asymmetry": 0.66}}}, "structure": {"cell": {"a": 6.962, "b": 3.544, "c": 7.65, "beta": 106.48}, "sites": [["Nb", "2m", 0.2966, 0, 0.9999], ["Si", "1b", 0, 0.5, 0], ["Te", "2m", 0.088, 0, 0.2816], ["Te", "2n", 0.4245, 0.5, 0.7569]], "relaxed_in": "r²SCAN+rVV10", "starting_structure": "a calculated one from the Alexandria database"}, "ground_state": {"method": "r²SCAN+rVV10", "program": "dft", "energy_above_hull_meV_per_atom": 48, "magnetic_order": "none"}, "notes_on_the_results": {"notes": ["By Löwdin's projections, Nb's d orbitals hold 4.36 electrons, and dxy + dx²−y² − (dxz + dyz)/2 − dz² is −0.27, with z along the axis of Vzz. These counts move charge from anions to cations, so they compare only between sites with like neighbours, and to about 0.03 electron. A positive imbalance makes Vzz more positive, but uneven p orbitals, which aren't counted, often outweigh it.", "At Si, Te1 and Te2, a coarser mesh of k-points may change the gradient by up to a quarter, or by 0.04 × 10²¹ V/m² where it is small.", "Where the asymmetry is near 1, Vzz's sign and axis say little.", "The remaining notes are on the crystal's structure and ground state.", "The crystal's relaxation began in space group P-1 with 7 atoms in the primitive cell, and ended within 0.03 Å of the higher symmetry of space group P2/m.", "The crystal lies 48 meV per atom above another structure of this formula, one from the Materials Project in space group P2_1/c."]}, "run_times": {"this_property": ["r²SCAN+rVV10 single point with electric field gradients, 2 runs (7 atoms): 34 s (1,008 k-points) and 70 s (2,160 k-points) on 16 vCPUs (Intel Xeon).", "r²SCAN+rVV10 single point (7 atoms, 490 k-points): 35 s on 16 vCPUs (Intel Xeon).", "Together these used 37 vCPU-minutes."]}}